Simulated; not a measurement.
{"formula": "Co2Si3", "space_group": "P-4c2", "property": "surface energy and work function", "of": {"face": "(1 0 2)", "terminations": ["Si, with Si at 0.25 Å and Si at 0.94 Å beneath it as cut", "Si, with Si at 0.55 Å and Co2Si at 1.09 Å beneath it as cut"]}, "method": {"name": "r²SCAN on a slab", "program": "dft", "known_error": "In our r²SCAN tests on four faces of Fe and Ni, work functions were 0.25 to 1.0 eV too low, and Fe's mean surface energy matched measurement; other magnets' are untested."}, "notes": ["Those differ slightly, which adds to the error of any difference between the runs, and can by itself fail a check.", "The slab was started in the crystal's magnetic order, and no other was tried at the face.", "The surface stress is rough: in our test on one face of a metal, it went from 0.8 to 1.9 N/m with the mesh and the thickness.", "The moments are sizes, for each element's outermost atoms, however deep those lie. Each is within a sphere whose radius is about 0.4 of its atom's shortest bond, so a change in that bond at the face changes the value by that alone.", "The cut parts a slightly buckled plane of atoms, and a face that ends in the whole plane can have very different values.", "The cut breaks 24.8 Co–Si (2.22 to 2.66 Å) and 11.0 Si–Si (2.55 to 2.61 Å) bonds per nm², for the two new faces together.", "The slab's two sides differ, so its energy and stress are their means, and any pair of numbers is in the order of the terminations.", "The slab is bare and stoichiometric. A learned potential (PET-OMat) chose its cut and starting positions, from which r²SCAN relaxed it, with its middle held. A reconstruction may have been missed, and no other thickness was tried.", "The remaining notes are on the crystal's structure and ground state.", "A real form can lie above another if it is made at high pressure or temperature. DFT can also misrank two forms, as r²SCAN puts rutile above anatase, and hcp Co above bcc.", "r²SCAN puts the magnetic metals Cr, Fe and Co too low in energy beside many of their compounds, so one that has been made can seem unstable, most of all where that element is among its competing phases."], "caution": "Some of these results are doubtful; see the notes after them.", "structure": {"cell": {"a": 5.349, "c": 8.336}, "sites": [["Co", "2a", 0, 0, 0.25], ["Co", "2d", 0.5, 0.5, 0], ["Co", "4i", 0, 0.5, 0.1304], ["Si", "4e", 0.3276, 0.3276, 0.25], ["Si", "8j", 0.152, 0.3007, 0.9057]], "relaxed_in": "r²SCAN", "starting_structure": "a calculated one from the Materials Project", "slab": {"atoms": 80, "thickness_A": 13.2, "surface_cell": {"a": 5.35, "b": 13.56, "gamma": 90.0}}}, "values": {"mean_surface_energy_J_per_m2": 1.19, "work_function_eV": [4.76, 4.84], "mean_tensile_surface_stress_averaged_over_directions_N_per_m": 3.0, "outer_atoms_move_out_from_slab_middle_A": [{"Si": -0.1}, {"Si": -0.37}], "moment_within_spheres_of_topmost_atoms_μB": [{"Co": 0.32}, {"Co": 0.59}], "their_moment_within_spheres_in_the_crystal_μB": [{"Co": 0.51}, {"Co": 0.46}]}, "ground_state": {"method": "r²SCAN", "program": "dft", "energy_above_hull_meV_per_atom": 264, "magnetic_order": "ferromagnetic"}, "notes_on_the_results": {"notes": ["Relaxed in a learned potential, the crystal itself gains a little by distorting, which may have lowered this surface energy by up to 0.09 J/m².", "Another cut of this face, which the learned potential puts about as low or lower, wasn't calculated to the end or failed a check.", "The remaining notes are on the crystal's structure and ground state.", "Another structure of this formula, one from OQMD in space group P-3m1, lies 204 meV per atom below the crystal.", "DFT often gives a metal weak moments that the real one lacks, so this one's may not be real."]}, "run_times": {"this_property": ["The learned potential PET-OMat, first guess at the structure, which DFT may not use (20 atoms): 11 s on 4 vCPUs (AMD EPYC).", "The learned potential PET-OMat, screening and relaxations of candidate slabs, 5 runs: from 2.6 min (at most 96 atoms, 1 face) to 8.7 min (at most 96 atoms, 7 faces) on 16 vCPUs (AMD EPYC), summing to 28 min.", "r²SCAN relaxation in a fixed cell, 4 runs (spin-polarised, cell with vacuum): from 3.8 min (80 atoms, 25 k-points, 9 steps) to 7.4 min (40 atoms, 49 k-points, 18 steps) on 16 vCPUs (AMD EPYC), summing to 22 min.", "r²SCAN single point, 2 runs (spin-polarised, cell with vacuum): 25 min (40 atoms, 121 k-points) and 69 min (80 atoms, 44 k-points) on 16 vCPUs (AMD EPYC).", "r²SCAN single point, 6 runs (spin-polarised): from 55 s (20 atoms, 968 k-points) to 9.4 min (80 atoms, 44 k-points, cell with vacuum) on 16 vCPUs (AMD EPYC), summing to 18 min.", "r²SCAN single point (80 atoms, 64 k-points, spin-polarised, cell with vacuum): 2.7 min on 32 vCPUs (AMD EPYC).", "r²SCAN relaxation in a fixed cell, 2 runs (spin-polarised, cell with vacuum): 35 min (40 atoms, 35 k-points, 8 steps) and 1.8 h (80 atoms, 21 k-points, 9 steps) on 16 vCPUs (AMD EPYC).", "r²SCAN relaxation in a fixed cell, with its SCF unconverged, 2 runs (80 atoms, 20 k-points, spin-polarised, cell with vacuum): 73 min to 1.8 h each on 16 vCPUs (AMD EPYC).", "r²SCAN relaxation in a fixed cell, out of memory (80 atoms, 20 k-points, spin-polarised, cell with vacuum): 22 s on 32 vCPUs (AMD EPYC).", "Together these used 131 vCPU-hours.", "These runs were for 6 cuts of its faces together."]}}